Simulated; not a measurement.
{"formula": "BaHfBr6", "space_group": "C2/m", "property": "spin–orbit splittings at the band edges", "method": {"name": "r²SCAN with spin–orbit coupling", "program": "dft", "known_error": "In our tests on 11 semiconductors with no atom heavier than tellurium, r²SCAN's split-off energies were typically 5% under the measured ones (in Carrier and Wei, arXiv:cond-mat/0403409), while its gaps are usually too narrow, and its spin splittings have had only one test against measurement (Sakano et al., arXiv:1205.3005)."}, "notes": ["The bands, and so the gap, were made self-consistent with spin–orbit coupling, with no atom moved.", "The crystal has an inversion, which with time reversal keeps every level twofold, so no band's spins are split.", "Coordinates of k are in the reciprocal axes of the conventional cell.", "The remaining notes are on the crystal's structure and ground state.", "The gap of a halide in r²SCAN+rVV10 is typically 25 to 35% too narrow, by our tests."], "caution": "The crystal's structure or ground state is in some doubt; see the notes after the results.", "values": {"r²SCAN_gap_without_the_coupling_eV": 3.23, "r²SCAN_gap_with_the_coupling_eV": 3.18, "valence_top_at": "Γ", "conduction_bottom_at": "zone-boundary point k = (0, 1, 0)", "valence_spin_splitting_meV": 0, "valence_spin_splitting_coefficient_α_eV_Å": 0, "conduction_spin_splitting_meV": 0, "conduction_spin_splitting_coefficient_α_eV_Å": 0}, "structure": {"cell": {"a": 7.797, "b": 10.873, "c": 6.593, "beta": 104.74}, "sites": [["Ba", "2a", 0, 0, 0], ["Hf", "2d", 0, 0.5, 0.5], ["Br", "4i", 0.225, 0, 0.6506], ["Br", "8j", 0.1506, 0.3309, 0.7672]], "relaxed_in": "r²SCAN+rVV10", "starting_structure": "a calculated one from the Alexandria database"}, "ground_state": {"method": "r²SCAN+rVV10", "program": "dft", "energy_above_hull_meV_per_atom": 47, "magnetic_order": "none"}, "notes_on_the_results": {"notes": ["Without the coupling, neither edge is a threefold level that lies clear of the other bands, so no split-off energy is given.", "The remaining notes are on the crystal's structure and ground state.", "The crystal's relaxation moved far from the starting structure."]}, "run_times": {"this_property": ["r²SCAN single point, 2 runs (8 atoms): 9 s (150 k-points) and 13 s (36 k-points) on 4 vCPUs.", "r²SCAN single point with band energies, 3 runs (8 atoms, 36 k-points): from 19 s (bands at 22 k-points) to 27 s (bands at 66 k-points) on 4 vCPUs (Intel Xeon), summing to 67 s.", "r²SCAN+SOC single point with band energies (8 atoms, 36 k-points, with a search for the band edges over many further k-points): 14 s on 16 vCPUs (Intel Xeon).", "Together these used 9.7 vCPU-minutes."]}}